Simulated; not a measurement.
{"step": "BCl3* → BCl2* + Cl*", "face": "Rh(111)", "about": "Part of a network of reactions for the thermal atomic layer deposition of Rh on itself. The slab was cut from the crystal at rev-vdW-DF2's lattice (a = 3.811 Å), and is 6.6 Å thick, with its lowest 50% of atoms held. In rev-vdW-DF2's tests of this slab with Cl, CO and an adatom, a finer k-mesh than the energies' moved an energy of adsorption by up to 0.01 eV (0.6%), a wider cell (where the site was the same) by 0.04 eV (2.1%), and more held layers by 0.06 eV (3.0%), where the percentages are of those energies' mean size. The clean slab has no moment in rev-vdW-DF2, but r²SCAN+rVV10 has a magnetic state that is 3 meV an atom lower, which isn't used.", "method": "Plane-wave PAW DFT in our DFT code. rev-vdW-DF2 made the structures and vibrations, from starts that learned potentials proposed, and r²SCAN+rVV10, optB88-vdW and RPBE are single points on those structures. optB88-vdW is close kin to rev-vdW-DF2, so their agreement shows little, and RPBE has no dispersion, so it binds large fragments too weakly. A star marks what is adsorbed. Each fragment is alone in its cell on a clean face, where a film that grows is crowded and rough. Energies are electronic, with no zero-point energy unless they say so. The slab is Rh64, with its lowest 32 atoms held, in a cell of 1.01 nm² by 22.5 Å, with a dipole correction. Its k-mesh is 2×2 shifted for structures and 3×3 shifted for energies, which are extrapolated from a Gaussian smearing of 0.2 eV. Each energy had a search for lower electronic states. rev-vdW-DF2's also tested for a magnet, and the other methods have spin only where it found one. Wavenumbers are with the slab held still, so by the reduced mass the stretch of a bond to one of its atoms is too low, by up to about half where that atom is much the lighter. Reactants and products are each at their lowest found, and apart, from runs that aren't among those timed here. Free molecules and solids were relaxed in rev-vdW-DF2 too, in cells and meshes of their own, and each method has one cutoff for them and the slab. Atoms count as bonded within 1.22 times the sum of their covalent radii plus 0.1 Å, and hollows of different stacking aren't told apart.", "search": "The learned potential PET-MAD began 18 scans and 40 guesses with the bonds half made, and refined the lowest, which it also tried at 24 other places. Another learned potential climbed from 32 copies of the lowest tops. DFT tried 4 of the lowest paths, and a lower one may exist. Moves between sites and conformers are taken to be faster than the step. One calculator jumped between all these structures, which is the likely cause of any warning on its trajectory's energy.", "known_errors": ["Against 15 barriers of small molecules on Ru, Rh, Ir and NiAl, derived from measurements (three are those of functionals that match molecular beams, one of them RPBE), the mean absolute error was 0.41 eV (46% of the mean size) in rev-vdW-DF2, 0.50 (55%) in r²SCAN+rVV10, 0.35 (39%) in optB88-vdW and 0.16 (18%) in RPBE. On average rev-vdW-DF2 put the 7 from the gas 0.56 eV (77%) too low, the 5 splittings on the surface 0.29 eV (31%) too low and the 3 recombinations 0.28 eV (22%) too high. In rev-vdW-DF2, 29 differences between them of over 0.2 eV (0.87 on average) were 58% off, and 86% had the right sign. So rev-vdW-DF2 missed our pass mark (0.2 eV and 25%, with differences under 50% off and 85% right in sign). RPBE met it. Trends between faces are barely tested. No measured case had a halogen, a precursor or a large ligand, or was on Mo or a silicide.", "A random 162 steps were searched again on PET-MAD alone, about three times as hard and from another seed. In rev-vdW-DF2 its top was over 0.1 eV lower (about 14% of a typical barrier) in 24, and that much higher in 11. Only 10 of the lower ones were converged saddles that lead to the products, and those were at most 0.5 eV lower.", "As a test of the program alone, VASP made r²SCAN+rVV10 single points on the same structures for 1099 steps of smaller fragments without spin. Its barriers differed from our DFT code's by a mean 0.004 eV (0.6% of their mean size), and by at most 0.03."], "outcome": "The top is a saddle that was converged on DFT's forces, with a negative curvature along its mode. DFT relaxations from its two sides gave the structures before and after it. Those could stop at 0.05 eV/Å, so either may be a shelf and no true minimum.", "top_above_the_reactants_eV": {"rev-vdW-DF2": 0.06, "r²SCAN+rVV10": 0.06, "optB88-vdW": 0.08, "RPBE": 0.02, "range": "0.06 eV, of values near zero (0.02 eV without RPBE)"}, "top_above_the_free_molecule_eV": {"rev-vdW-DF2": -1.34, "r²SCAN+rVV10": -1.7, "optB88-vdW": -1.33, "RPBE": -0.02, "range": "1.68 eV, 153% of their mean size (0.37 eV without RPBE)", "signs": "too near zero to tell"}, "reaction_energy_eV": {"rev-vdW-DF2": -0.78, "r²SCAN+rVV10": -0.89, "optB88-vdW": -0.69, "RPBE": -0.73, "range": "0.20 eV, 26% of their mean size (0.20 eV without RPBE)", "signs": "agree"}, "rates": {"about": "By transition-state theory, at kT/h over the highest in free energy of the top and the two sides, with no tunnelling, diffusion or count of equivalent paths. Where two fragments meet, a constant is per site, and is to be multiplied by both coverages. The adsorbate's atoms vibrate harmonically on a rigid slab, with imaginary modes and those under 50 cm⁻¹ raised to that, which understates the entropy of what is loosely bound.", "°C": [200, 300, 400], "forward": {"rev-vdW-DF2_zero_point_change_to_the_top_eV": -0.02, "rev-vdW-DF2_prefactor_over_the_top_at_300_°C_per_s": "4.9e+12", "log10_rate_constant_per_s": {"rev-vdW-DF2": [12.2, 12.3, 12.4], "r²SCAN+rVV10": [12.2, 12.3, 12.4], "optB88-vdW": [12.0, 12.1, 12.2], "RPBE": [12.7, 12.7, 12.7], "range": [0.7, 0.6, 0.5], "range_without_RPBE": [0.2, 0.2, 0.2]}}, "backward": {"rev-vdW-DF2_zero_point_change_to_the_top_eV": 0.0, "rev-vdW-DF2_prefactor_over_the_top_at_300_°C_per_s": "3.8e+12", "log10_rate_constant_per_s": {"rev-vdW-DF2": [3.7, 5.2, 6.3], "r²SCAN+rVV10": [2.4, 4.2, 5.5], "optB88-vdW": [4.4, 5.8, 6.8], "RPBE": [4.6, 6.0, 7.0], "range": [2.2, 1.8, 1.5], "range_without_RPBE": [2.0, 1.6, 1.3]}}, "from_the_gas": {"about": "Of an ideal gas that is trapped at every collision, and then either leaves or takes this step, on 15 sites a nm².", "collisions_per_site_and_s_at_10_Pa": [7500.0, 6800.0, 6300.0], "log10_chance_per_collision": {"rev-vdW-DF2": [0.0, 0.0, 0.0], "r²SCAN+rVV10": [0.0, 0.0, 0.0], "optB88-vdW": [0.0, 0.0, 0.0], "RPBE": [-3.9, -3.7, -3.6], "range": [3.9, 3.7, 3.6], "range_without_RPBE": [0.0, 0.0, 0.0]}}}, "in_rev-vdW-DF2": {"apart": {"BCl3*": "Cl to 1 Rh (×3); B to 1 Rh", "Cl*": "Cl to 3 Rh", "BCl2*": "Cl to 1 Rh (×2); B to 2 Rh"}, "along_the_path": {"before": {"eV_against_the_top_on_the_structures_mesh": -0.01, "parting_B2–Cl3_Å": 2.01, "bonded": "Cl to 1 Rh; B to 1 Rh; Cl to 2 Rh"}, "top": {"eV_against_the_top_on_the_structures_mesh": 0.0, "parting_B2–Cl3_Å": 2.21, "bonded": "Cl to 1 Rh; B to 1 Rh; Cl to 2 Rh"}, "after": {"eV_against_the_top_on_the_structures_mesh": -0.8, "parting_B2–Cl3_Å": 4.35, "bonded": "Cl to 1 Rh (×2); B to 2 Rh; Cl to 3 Rh"}}, "at_the_top": {"bonds_to_the_slab_Å": {"Cl1–Rh(s)": [2.45], "B2–Rh(s)": [2.03], "Cl3–Rh(s)": [2.48, 2.49]}, "own_bonds_Å": {"Cl1–B2": 1.88, "B2–Cl3": 2.21, "B2–Cl4": 1.78}, "bader_charge_e": -0.29, "bader_charges_e": {"Cl1": -0.55, "B2": 1.33, "Cl3": -0.4, "Cl4": -0.67}, "work_function_eV": {"clean": 5.43, "with_it": 5.43}, "d_band_centre_of_the_bonded_atoms_when_clean_eV": -1.77, "largest_move_of_a_slab_atom_Å": 0.08, "wavenumbers_cm-1": "169i 55 61 80 113 175 184 201 247 335 570 790", "structure_Å": "Cl1 0.00 0.00 2.47; B2 -0.80 -1.65 2.05; Cl3 0.95 -3.01 2.12; Cl4 -1.94 -2.24 3.27; Rh(s) 0.32 0.44 0.08; Rh(s) -1.07 -1.89 0.05; Rh(s) 0.33 -4.25 0.05; Rh(s) 1.72 -1.92 0.03"}}, "notes": ["No barrier was sought between the gas and its adsorbed state."], "run_times": ["a search for a fragment's poses with the learned potential PET-MAD (68 atoms): 284 s on 16 vCPUs (AMD EPYC).", "a search for a step's saddles with the learned potential PET-MAD (68 atoms): 428 s on 16 vCPUs (AMD EPYC).", "rev-vdW-DF2 search for a saddle and its ends in our DFT code, with the learned potential PET-MAD choosing the steps, 2 runs (68 atoms): 319 to 709 s each on 16 vCPUs (AMD EPYC, Intel Xeon).", "rev-vdW-DF2 relaxation of a slab in our DFT code (64 atoms): 27 s on 16 vCPUs (AMD EPYC).", "rev-vdW-DF2 single point on a slab in our DFT code, with a search for lower electronic states, 3 runs (64 to 68 atoms): 21 to 254 s each on 16 vCPUs (AMD EPYC).", "r²SCAN+rVV10 single point on a slab in our DFT code, with a search for lower electronic states, 2 runs (64 to 68 atoms): 103 to 256 s each on 16 vCPUs (AMD EPYC, Intel Xeon).", "optB88-vdW single point on a slab in our DFT code, with a search for lower electronic states, 2 runs (64 to 68 atoms): 43 to 53 s each on 16 vCPUs (AMD EPYC).", "RPBE single point on a slab in our DFT code, with a search for lower electronic states, 2 runs (64 to 68 atoms): 26 to 62 s each on 16 vCPUs (AMD EPYC).", "searches for saddles and their ends with a learned potential, and not DFT (68 atoms): 9 s on one shared H100.", "rev-vdW-DF2 force constants of an adsorbate by finite differences in our DFT code (68 atoms): 1,195 s on 16 vCPUs (Intel Xeon)."]}